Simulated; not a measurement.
{"formula": "AlSe", "space_group": "P6_3/mmc", "property": "band gap", "method": {"name": "HSE06, without phonons or spin–orbit coupling, but for the values that name the coupling", "program": "dft", "known_error": "In our tests on 150 semiconductors to which it gave 1 to 4 eV, HSE06 missed the measured gap by 0.3 eV on average, and was up to about 1 eV too narrow in ionic ones."}, "values": {"band_gap_eV": 1.81, "gap_type": "indirect", "valence_top_at": "Γ", "conduction_bottom_at": "M", "least_direct_gap_eV": 2.96, "least_direct_gap_at": "Γ", "band_gap_with_spin_orbit_eV": 1.79}, "structure": {"cell": {"a": 3.746, "c": 16.481}, "sites": [["Al", "4f", "1/3", "2/3", 0.1718], ["Se", "4f", "1/3", "2/3", 0.6023]], "relaxed_in": "r²SCAN+rVV10", "starting_structure": "a calculated one from the Alexandria database"}, "ground_state": {"method": "r²SCAN+rVV10", "program": "dft", "energy_above_hull_meV_per_atom": 11, "band_gap_eV": 1.43, "magnetic_order": "none"}, "notes_on_the_results": {"notes": ["The gap with spin–orbit coupling is HSE06's, less the 0.02 eV that the coupling takes from the gap in r²SCAN on this structure."]}, "run_times": {"this_property": ["HSE06 single point with band energies (8 atoms, 98 k-points, bands at 5 k-points): 20 s on 16 vCPUs (AMD EPYC).", "r²SCAN single point, 2 runs (8 atoms): 6 s (72 k-points) and 8 s (300 k-points) on 4 vCPUs (AMD EPYC).", "r²SCAN single point with band energies, 3 runs (8 atoms, 72 k-points): from 6 s (bands at 10 k-points) to 10 s (bands at 56 k-points) on 4 vCPUs (AMD EPYC), summing to 23 s.", "r²SCAN+SOC single point with band energies (8 atoms, 72 k-points, with a search for the band edges over many further k-points): 7 s on 16 vCPUs (AMD EPYC).", "Together these used 9.7 vCPU-minutes.", "Of these, the runs added for a study of the band edges with spin–orbit coupling (methods run: r²SCAN, r²SCAN+SOC) used 4.3 vCPU-minutes.", "A calculation may also rest on runs that weren't added for it."]}}